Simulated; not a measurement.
{"formula": "SrCa7Mn6Al2O20", "space_group": "P1", "property": "magnetic ground state among collinear orders", "method": {"name": "r²SCAN+U (U = 1.7 eV on Mn)", "program": "dft", "known_error": "On oxides and halides with a U in our tests, it told rightly whether a magnet has a net moment or is an antiferromagnet in 158 of 184, missed measured ordered moments by 0.3 μB on average, and gave an order to 10 of 11 that really have none. Its competing phases and elements may have used any of our builds. Put on one zero, their energies agreed within 0.13 meV per atom in nine of ten, but about one magnetic run in fifty ended in another state."}, "notes": ["The moments are spins alone, and a site's is that within a sphere whose radius is about 0.4 of its atom's shortest bond.", "A label such as Mn1 counts that element's sites, in the structure's order.", "In our tests on oxides, the gap in r²SCAN with a U missed measured ones by 0.5 eV on average, and was about as often too wide as too narrow."], "caution": "Some of these results are doubtful; see the notes after them.", "structure": {"cell": {"a": 7.543, "b": 7.628, "c": 7.578, "alpha": 90.18, "beta": 89.87, "gamma": 90.08}, "sites": [["Sr", "1a", 0.0006, -0.0043, -0.0044], ["Ca", "1a", -0.0006, 0.5312, 0.4675], ["Ca", "1a", 0.0001, 0.9868, 0.4767], ["Ca", "1a", 0.4981, 0.5098, 0.932], ["Ca", "1a", 0.4998, 0.9982, 0.4836], ["Ca", "1a", 0.5008, 0.526, 0.4659], ["Ca", "1a", 0.5015, 0.0193, 0.9687], ["Ca", "1a", 0.9991, 0.5222, 0.0219], ["Mn", "1a", 0.2543, 0.754, 0.7161], ["Mn", "1a", 0.2573, 0.755, 0.2243], ["Mn", "1a", 0.266, 0.2525, 0.2313], ["Mn", "1a", 0.7457, 0.7539, 0.7167], ["Mn", "1a", 0.7351, 0.2529, 0.2324], ["Mn", "1a", 0.7437, 0.755, 0.2251], ["Al", "1a", 0.2229, 0.2711, 0.7586], ["Al", "1a", 0.7775, 0.2724, 0.7595], ["O", "1a", 0.0002, 0.7703, 0.2552], ["O", "1a", 0.0002, 0.233, 0.2657], ["O", "1a", 0.2326, 0.7355, 0.9701], ["O", "1a", 0.2487, 0.0684, 0.6576], ["O", "1a", 0.2912, 0.4695, 0.6711], ["O", "1a", 0.2891, 0.0017, 0.2083], ["O", "1a", 0.2962, 0.7649, 0.4656], ["O", "1a", 0.3155, 0.2619, 0.9689], ["O", "1a", 0.2466, 0.5015, 0.242], ["O", "1a", 0.5001, 0.7844, 0.7571], ["O", "1a", 0.5004, 0.261, 0.3308], ["O", "1a", 0.7046, 0.7675, 0.4659], ["O", "1a", 0.7497, 0.0686, 0.6611], ["O", "1a", 0.712, 0.4699, 0.6685], ["O", "1a", 0.759, 0.5018, 0.2469], ["O", "1a", 0.6847, 0.2674, 0.9704], ["O", "1a", 0.7663, 0.7334, 0.9709], ["O", "1a", 0.7102, 0.0018, 0.2042], ["O", "1a", 1, 0.7526, 0.6866], ["O", "1a", 1.0004, 0.2998, 0.807]], "relaxed_in": "r²SCAN+U (U = 1.7 eV on Mn)", "starting_structure": "a calculated one from the Materials Project"}, "values": {"magnetic_order": "ferrimagnetic", "kind_of_order_is_decided_in_this_method": true, "net_moment_μB_per_formula_unit": 8.0, "magnetisation_T": 0.21, "site_moments_μB": {"Mn1": 3.24, "Mn2": -3.01, "Mn3": 3.27, "Mn4": -3.24, "Mn5": 3.3, "Mn6": 3.03, "O4": 0.04, "O5": 0.06, "O8": 0.07, "O14": -0.05, "O16": 0.07}, "list_of_orders": [{"order": "the ground state's order (spins opposed in none of the Mn–Mn pairs at 3.55 Å, all at 3.72 Å, all of the bridged Mn–Mn pairs at 3.75 Å, half of the Mn–Mn pairs at 3.80 Å, all at 3.82 Å, 2/3 at 3.84 Å and all at 3.88 Å)", "energy_meV_per_magnetic_atom": -21}, {"order": "spins opposed in all of the Mn–Mn pairs at 3.55 Å, all at 3.72 Å, all of the bridged Mn–Mn pairs at 3.75 Å, all of the Mn–Mn pairs at 3.80 Å, all at 3.82 Å, all at 3.84 Å and all at 3.88 Å", "energy_meV_per_magnetic_atom": -17.2}, {"order": "spins opposed in none of the Mn–Mn pairs at 3.55 Å, all at 3.72 Å, none of the bridged Mn–Mn pairs at 3.75 Å, half of the Mn–Mn pairs at 3.80 Å, all at 3.82 Å, 2/3 at 3.84 Å and none at 3.88 Å", "energy_meV_per_magnetic_atom": -17.0}, {"order": "parallel spins", "energy_meV_per_magnetic_atom": 0}]}, "ground_state": {"method": "r²SCAN+U", "program": "dft", "energy_above_hull_meV_per_atom": 77}, "notes_on_the_results": {"notes": ["By their coarse meshes of k-points, the list's energies can be several meV off.", "The crystal's relaxation moved far from the starting structure.", "The crystal's structure is within 0.1 Å of space group Pm.", "Spins are parallel out to 3.54 Å, and opposed in all of the Mn2–Mn6 pairs at 3.67 Å and in all of the Mn1–Mn4 pairs at 3.71 Å. The pairs that O bridges at over 140° are Mn–O–Mn at 3.71 to 4.00 Å (156 to 171°), 3/4 opposed.", "This is the lowest state found from 43 collinear starts. The list's distances and energies, per Mn, are from rougher runs with fewer k-points, on the structure relaxed from parallel spins. With the two compared states relaxed and with the full k-points, this state lies 29 meV per Mn below parallel spins. The list leaves out further states, from −15.5 up. In the list, the state at 0 is a metal.", "The electrons with a U may settle in several states, and this is the lowest that a search found in this cell."]}}